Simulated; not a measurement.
{"formula": "Ba4Ti3O10", "space_group": "I4/mmm", "property": "dielectric response", "method": {"name": "r²SCAN perturbation theory, at 0 K", "program": "dft", "known_error": "In our tests against measurements, in r²SCAN, electronic permittivities over 5, in transition metals' compounds, were typically 16% too high (12 crystals)."}, "notes": ["The indices and the reflectance, at normal incidence, hold well below the gap and above the vibrations, and the polarisability is by Clausius and Mossotti's relation. A single permittivity is a mean over directions, and the single index and the reflectance follow from the mean electronic permittivity. The principal indices are listed lowest first, and the birefringence is their spread.", "Tensors have x along a and y in the plane of a and b, and a Born tensor is that of the atom at its site's listed position, with a row for each direction of the field. An element's sites are numbered in the structure's order.", "The listed frequencies are harmonic, at Γ and transverse, with each degenerate set given once, and a negative one is imaginary. Stability away from Γ wasn't calculated.", "The remaining notes are on the crystal's structure and ground state.", "The gap in r²SCAN is typically 20 to 30% too narrow, by our tests."], "values": {"static_permittivity": null, "electronic_permittivity": 5.36, "ionic_permittivity": null, "refractive_index": 2.32, "principal_refractive_indices": [2.283, 2.332, 2.332], "birefringence": 0.049, "reflectance_below_the_gap": 0.158, "electronic_polarisability_Å3_per_formula_unit": 33.2, "static_permittivity_tensor": null, "electronic_permittivity_tensor": [[5.44, 0, 0], [0, 5.44, 0], [0, 0, 5.21]], "born_charges_e": [{"site": "Ba1", "mean": 2.84, "tensor": [[2.67, 0, 0], [0, 2.67, 0], [0, 0, 3.18]]}, {"site": "Ba2", "mean": 2.64, "tensor": [[2.76, 0, 0], [0, 2.76, 0], [0, 0, 2.41]]}, {"site": "Ti1", "mean": 6.79, "tensor": [[7.09, 0, 0], [0, 7.09, 0], [0, 0, 6.18]]}, {"site": "Ti2", "mean": 6.53, "tensor": [[6.84, 0, 0], [0, 6.84, 0], [0, 0, 5.9]]}, {"site": "O1", "mean": -3.19, "tensor": [[-2.14, 0, 0], [0, -5.61, 0], [0, 0, -1.81]]}, {"site": "O2", "mean": -3.06, "tensor": [[-2.13, 0, 0], [0, -2.13, 0], [0, 0, -4.92]]}, {"site": "O3", "mean": -2.89, "tensor": [[-2.22, 0, 0], [0, -2.22, 0], [0, 0, -4.22]]}, {"site": "O4", "mean": -3.13, "tensor": [[-2.16, 0, 0], [0, -5.42, 0], [0, 0, -1.81]]}], "infrared_active_frequencies_cm-1": [-203, -154, 87, 114, 174, 181, 195, 229, 269, 277, 308, 450, 466, 472, 510, 631], "permittivity_that_each_adds": null, "other_optical_frequencies_cm-1": [-155, 67, 107, 108, 154, 175, 215, 278, 312, 327, 331, 338, 461, 464, 592, 643], "highest_polar_longitudinal_frequency_cm-1": 652}, "structure": {"cell": {"a": 4.002, "c": 29.332}, "sites": [["Ba", "4e", 0, 0, 0.2987], ["Ba", "4e", 0, 0, 0.4325], ["Ti", "2a", 0, 0, 0], ["Ti", "4e", 0, 0, 0.1373], ["O", "4c", 0, 0.5, 0], ["O", "4e", 0, 0, 0.0679], ["O", "4e", 0, 0, 0.2033], ["O", "8g", 0, 0.5, 0.1369]], "relaxed_in": "r²SCAN", "starting_structure": "a guess, made by putting other elements into another crystal's structure, and relaxing or resizing it with learned potentials"}, "ground_state": {"method": "r²SCAN", "program": "dft", "energy_above_hull_meV_per_atom": 7, "magnetic_order": "none"}, "notes_on_the_results": {"notes": ["The static permittivity is too unsure to count as a result. A vibration at Γ is imaginary, at 203i cm⁻¹, so in r²SCAN the crystal would distort, unless zero-point motion or heat holds it. The ions' response holds only at a minimum. Moving the atoms along the vibration at 203i cm⁻¹ would lower the space group to Imm2 or Fmm2, or further, depending on how its components are combined. From the electrons and the real vibrations alone, the static permittivity would be 8.93 in the plane of a and b and 49.7 along c, with a mean of 22.5.", "The lowest optical vibration's kinetic energy is 52% Ti and 48% O, and the highest one's 87% O and 11% Ti.", "By site, the lowest vibration's kinetic energy is 50% Ti1 and 37% O1.", "The structure's symmetry forbids piezoelectricity."]}, "run_times": {"this_property": ["r²SCAN DFPT Γ-point phonons, permittivity and Born charges with their ground state (17 atoms, 81 k-points, further k-points of its own for the field's response): 67 s on 16 vCPUs (AMD EPYC)."]}}